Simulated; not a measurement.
{"formula": "RbSrVS4", "space_group": "P2_1/m", "property": "band gap", "method": {"name": "HSE06, without phonons or spin–orbit coupling, but for the values that name the coupling", "program": "dft", "known_error": "We have no test on such crystals, and in our tests on other compounds of early transition metals HSE06 was usually wider than the measured gap, mostly an edge of absorption, by 0.4 to 1.0 eV."}, "notes": ["HSE06's band edges were sought on its k-mesh, at points where the ground state's bands lie at or near their edges, and where its own levels pointed to a narrower gap. So a place that symmetry doesn't fix is usually taken from those bands, and is only rough.", "Coordinates of k are in the reciprocal axes of the conventional cell."], "values": {"band_gap_eV": 2.42, "gap_type": "indirect", "valence_top_at": "near k = (0.37, 0, 0.2)", "conduction_bottom_at": "Γ", "least_direct_gap_eV": 2.46, "least_direct_gap_at": "near k = (0.09, 0, −0.02)", "band_gap_with_spin_orbit_eV": 2.42}, "structure": {"cell": {"a": 6.64, "b": 6.678, "c": 9.035, "beta": 108.5}, "sites": [["Rb", "2e", 0.2049, 0.25, 0.4258], ["Sr", "2e", 0.2699, 0.25, 0.9572], ["V", "2e", 0.6951, 0.25, 0.808], ["S", "2e", 0.8747, 0.25, 0.0518], ["S", "2e", 0.8971, 0.25, 0.6647], ["S", "4f", 0.5126, 0.0036, 0.2391]], "relaxed_in": "r²SCAN+rVV10", "starting_structure": "a calculated one from the Alexandria database"}, "ground_state": {"method": "r²SCAN+rVV10", "program": "dft", "energy_above_hull_meV_per_atom": 0, "band_gap_eV": 1.68, "magnetic_order": "none"}, "notes_on_the_results": {"notes": ["Spin–orbit coupling doesn't change the gap in r²SCAN on this structure, and so is taken not to change HSE06's."]}, "run_times": {"this_property": ["HSE06 single point with band energies (14 atoms, 24 k-points, bands at 6 k-points): 23 s on 16 vCPUs (Intel Xeon).", "r²SCAN single point, 2 runs (14 atoms): 8 s (24 k-points) and 27 s (96 k-points) on 4 vCPUs.", "r²SCAN single point with band energies, 2 runs (14 atoms, 24 k-points): 9 s (bands at 36 k-points) and 14 s (bands at 85 k-points) on 16 vCPUs (Intel Xeon).", "r²SCAN single point with band energies (14 atoms, 24 k-points, bands at 20 k-points): 10 s on 4 vCPUs (AMD EPYC).", "r²SCAN+SOC single point with band energies (14 atoms, 24 k-points, with a search for the band edges over many further k-points): 8 s on 16 vCPUs (AMD EPYC).", "Together these used 17 vCPU-minutes.", "Of these, the runs added for a study of the band edges with spin–orbit coupling (methods run: r²SCAN, r²SCAN+SOC) used 11 vCPU-minutes.", "A calculation may also rest on runs that weren't added for it."]}}